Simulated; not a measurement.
{"title": "Br* + H* → HBr(g), at facing atoms of two dimer rows (Ge–Br and Ge–H) on Si(001)-2×1", "sort": "recombinative desorption", "process": "epitaxy on Si from the vapour, or its doping, pretreatment or contamination", "equation": "Br* + H* → HBr(g)", "surface": "Si(001)-2×1: rows of dimers, eight to a cell. It is clean but for the reacting site. The site is facing atoms of two dimer rows (Ge and Ge), of which the first bears Br and the second H. In the equation, * marks a group on the surface.", "series": [{"series": "recombinative desorption, as the reaction changes (crystal: Si; face: (001)-2×1; cover of the other sites: none; site: facing atoms of two dimer rows; site's atoms: Ge and Ge)", "what_changes": "the reaction", "here": "Br* + H* → HBr(g), at facing atoms of two dimer rows (Ge–Br and Ge–H)"}, {"series": "recombinative desorption, as the site changes (reaction: Br* + H* → HBr(g); crystal: Si; face: (001)-2×1; cover of the other sites: none; site's atoms: Ge and Ge)", "what_changes": "the site", "here": "at facing atoms of two dimer rows (Ge–Br and Ge–H)"}, {"series": "recombinative desorption, as the site's atoms change (reaction: Br* + H* → HBr(g); crystal: Si; face: (001)-2×1; cover of the other sites: none; site: facing atoms of two dimer rows)", "what_changes": "the site's atoms", "here": "at facing atoms of two dimer rows (Ge–Br and Ge–H)"}, {"series": "recombinative desorption, as the cover of the other sites changes (reaction: Br* + H* → HBr(g); crystal: Si; face: (001)-2×1; at facing atoms of two dimer rows (Ge–Br and Ge–H))", "what_changes": "the cover of the other sites", "here": "none"}], "method": {"slab": "The slab has 7 atomic layers, and was built at the bulk's r²SCAN+rVV10 lattice constants. Its lowest two layers are held, as is the underside's ending of H. The top's reconstruction and cover were chosen, and weren't tested against others. For this record DFT relaxed all but the 64 held atoms of the slab's 146 (Ge₂Si₁₁₀H₃₃Br), in a periodic cell of 15.37 by 15.37 Å at 90° (2.36 nm²) that is 25 Å high.", "dft": "Plane-wave PAW DFT in our DFT code, with a cutoff of 510 eV (around which the plane waves fade out), the single k-point (0.25, 0.25), Gaussian smearing of 0.02 eV and a dipole correction. Each gas is one molecule in a box, at the same cutoff. Structures were converged on r²SCAN+rVV10's own forces, to 0.03 eV/Å unless a doubt says otherwise, by our optimiser, in which a learned potential only chooses the next point. Each energy is then a single point with a search for lower electronic states, magnetic ones included. The values in HSE06-D3(BJ), rev-vdW-DF2 and RPBE are such single points on r²SCAN+rVV10's structures, and not those methods' own minima or saddles. RPBE has no dispersion term, so can put a state that dispersion binds, as it does a large adsorbed molecule, far too high.", "search": "Paths were searched with the potential PET-MAD (PET-MAD-S 1.6, learned from r²SCAN without spin), with D3(BJ) added. From 1 choice of reacting atoms it relaxed 80 poses with the bonds half made, tried to climb from 1 of them to saddles, and drove the bonds from 10 other starts, and found 10 paths, repeats included. One of the lowest paths was then tried in DFT. A lower path, or another reaction altogether, may exist.", "zero_point_terms": "They are harmonic, from the vibrations of 10 atoms at and around the reacting bonds, with all the others held. Each is for r²SCAN+rVV10's own states, and needn't suit a method whose value is between others."}, "known_errors": ["This sort of step missed our check against measurements. Against 6 measured barriers to the desorption of H₂ from Si, Ge and diamond, and of HCl and HBr from Ge, with zero-point terms added and the lowest of our mechanisms for each, r²SCAN+rVV10 was off by 0.33 eV on average (15% of their mean size), and too high in 4. On the same structures the error was 0.34 eV (15%) in HSE06-D3(BJ), 0.43 eV (19%) in rev-vdW-DF2, 0.49 eV (21%) in RPBE. Of 8 differences over 0.3 eV between those cases, r²SCAN+rVV10 had the right sign in 8, and was off by 0.63 eV (39%) on average. Most of the references rest on desorption peaks with an assumed prefactor, and are uncertain by about 15%. The largest misses, on diamond, are each for one mechanism. ", "In 94 random steps of this kind, a second search with two to four times the tries found a path more than 0.1 eV lower, or one with no barrier, in 6, where barriers averaged 1.0 eV. Six slower ones hadn't ended, and neither search can find a mechanism that wasn't among its routes.", "On our structures, mostly of non-metals, VASP's single points repeated 133 of r²SCAN+rVV10's barriers to 0.008 eV on average (1% of their mean size), and 159 reaction energies to 0.012 eV (1%). A finer k-mesh moved such values by under 0.01 eV on average (under 1%), and by 0.17 eV at most.", "Energies are electronic ones, extrapolated to no smearing, with no zero-point, thermal or entropy terms and no spin–orbit coupling. They hold for this slab and coverage, and the slab's size wasn't varied for this case."], "doubts": ["Some of these results are doubtful; see the notes after them."], "reacting_bonds": {"site_and_mechanism": "the two groups join and leave", "bonds_to_form": ["Br146–H145"], "bonds_to_break": ["Ge10–H145"], "bonds_free_to_break_or_stay": ["Ge11–Br146"]}, "outcome": "No saddle was found. The atoms were dragged into the product's bonding, and fell out of it when they were let go. So as far as it was followed, the step needs only the rise to the products apart. The rest of the way to the gas wasn't calculated.", "values": [{"quantity": "rise with no saddle", "definition": "The energy of the products apart less that of the surface before the step. r²SCAN+rVV10 found no saddle on the way. The other methods didn't test for one.", "eV": {"r²SCAN+rVV10": 2.0, "HSE06-D3(BJ)": 1.94, "rev-vdW-DF2": 1.48, "RPBE": 1.11}, "agreement": "The slab's 3 methods with dispersion span 0.52 eV, or 26% of r²SCAN+rVV10's value.", "zero_point_term_to_add_eV": {"r²SCAN+rVV10": -0.08}}, {"quantity": "reaction energy", "definition": "The energy of the products apart less that of the surface before the step. It's negative where the step releases energy. The surface after is the lowest of 3 relaxed forms.", "eV": {"r²SCAN+rVV10": 2.0, "HSE06-D3(BJ)": 1.94, "rev-vdW-DF2": 1.48, "RPBE": 1.11}, "agreement": "The slab's 3 methods with dispersion agree on the sign, and span 0.52 eV, or 26% of r²SCAN+rVV10's value. RPBE, without dispersion, has the same sign as r²SCAN+rVV10.", "zero_point_term_to_add_eV": {"r²SCAN+rVV10": -0.08}}], "notes": ["HSE06-D3(BJ)'s values are less sure, since the program warned of the surface before the step and the surface after the step (dispersion reference change)."], "states": {"about": "All of these are r²SCAN+rVV10's, unless a key names another method. An atom's number is its place in the cell, and a bonded neighbour is any atom within about 1.3 times the sum of the covalent radii, which at a saddle can be a mere contact. Energies count from the surface before the step, with any arriving gas far away. Stiff vibrations are the harmonic ones above 1300 cm⁻¹, of the atoms around the reacting bonds alone. Bader's charges are left out where their basins were doubtful, and on a slab with covalent bonds between like atoms, where their signs can mislead. Löwdin's are on another scale, and are too positive by the electrons that their orbitals miss, as their mean shows. Atoms' moments are Hirshfeld's. A slab's gap and edges are those of the whole thin slab at its k-points, surface states and underside included, so they aren't the material's own. Those points omit Γ, so they can overstate even the slab's gap, and serve only to compare states. Where a molecule has no bound empty level, its LUMO is a state of its box. The dipole is the whole cell's, and is positive where its positive end is on top.", "in_order": [{"state": "the surface before the step", "is": "a minimum", "energy_eV": 0.0, "lengths_Å": {"Br146–H145": 3.84, "Ge10–H145": 1.53, "Ge11–Br146": 2.34}, "stiff_vibrations_per_cm": [2090], "bonded_neighbours_Å": {"Ge10": "H145 1.53, Si26 2.40, Si22 2.40, Si9 2.43", "Ge11": "Br146 2.34, Si23 2.40, Si27 2.40, Si12 2.46", "H145": "Ge10 1.53", "Br146": "Ge11 2.34"}, "loewdin_charges_e": {"Ge10": 0.07, "Ge11": 0.18, "H145": 0.01, "Br146": -0.22, "mean of all atoms": 0.04}, "moments_muB": {"cell": 0.0, "Si9": 0.58, "Si12": -0.57}, "gap_eV": {"r²SCAN+rVV10": 0.6, "HSE06-D3(BJ)": 0.92}, "band_edges_from_the_vacuum_eV": {"r²SCAN+rVV10": {"highest_filled": -5.32, "lowest_empty": -4.73}, "HSE06-D3(BJ)": {"highest_filled": -5.47, "lowest_empty": -4.55}}, "dipole_e_Å": -0.41}, {"state": "the path's start", "is": "a minimum", "energy_eV": 0.0, "lengths_Å": {"Br146–H145": 3.83, "Ge10–H145": 1.53, "Ge11–Br146": 2.34}}, {"state": "the path's end", "is": "no minimum, but the point to which the atoms were dragged", "energy_eV": 2.01, "lengths_Å": {"Br146–H145": 1.42, "Ge10–H145": 3.2, "Ge11–Br146": 4.22}}, {"state": "the surface after the step", "is": "a minimum", "bonded_neighbours_Å": {"Ge10": "Si9 2.45, Si22 2.47, Si26 2.47", "Ge11": "Si27 2.38, Si23 2.38, Si12 2.41"}, "loewdin_charges_e": {"Ge10": -0.16, "Ge11": 0.17, "mean of all atoms": 0.04}, "gap_eV": {"r²SCAN+rVV10": 0.61, "HSE06-D3(BJ)": 0.99}, "band_edges_from_the_vacuum_eV": {"r²SCAN+rVV10": {"highest_filled": -5.33, "lowest_empty": -4.73}, "HSE06-D3(BJ)": {"highest_filled": -5.49, "lowest_empty": -4.5}}, "dipole_e_Å": -0.29}, {"state": "the leaving gas", "is": "a molecule of HBr", "lengths_Å": {"Br146–H145": 1.42}, "stiff_vibrations_per_cm": [2637], "bonded_neighbours_Å": {"H145": "Br146 1.42", "Br146": "H145 1.42"}, "loewdin_charges_e": {"H145": 0.22, "Br146": -0.14, "mean of all atoms": 0.04}, "homo_lumo_gap_eV": {"r²SCAN+rVV10": 6.8, "HSE06-D3(BJ)": 7.32}}]}, "structures": {"about": "Positions in Å of the reacting groups and the atoms that hold them, with the vacuum along +z. The slab is periodic in its plane, so two bonded atoms may be printed a cell apart. The minima and saddles are r²SCAN+rVV10's.", "the path's start": "Si9 0.63 7.69 14.92; Ge10 3.06 7.69 15.05; Ge11 8.30 7.69 14.93; Si12 10.76 7.69 14.97; Si22 3.74 5.78 13.76; Si23 7.79 5.64 13.78; Si26 3.74 9.60 13.76; Si27 7.79 9.73 13.78; H145 3.64 7.69 16.46; Br146 7.42 7.69 17.10", "the surface after the step": "Si9 0.96 7.68 14.56; Ge10 3.26 7.69 15.41; Ge11 8.66 7.69 14.61; Si12 10.97 7.69 15.30; Si22 3.75 5.87 13.81; Si23 7.79 5.62 13.79; Si26 3.75 9.51 13.81; Si27 7.79 9.75 13.79"}, "notes_on_the_results": {"doubts": ["A further relaxation, which began with an unpaired electron on each lone dangling bond, lowered the surface before the step by 0.23 eV in r²SCAN+rVV10, and the values use that form. The way to it wasn't calculated, and any other state with two such bonds may be too high by about as much.", "In at least one state a bare dimer is flat, with opposed spins, where the clean face's are buckled. "]}, "run_times": ["relaxations with the learned potential PET-MAD and D3(BJ) (146 atoms): 80 s on 8 vCPUs (AMD EPYC).", "r²SCAN+rVV10 relaxation in our DFT code, with the learned potential PET-MAD choosing the steps, 8 runs (144 to 148 atoms): 58 to 325 s each on 16 vCPUs (AMD EPYC, Intel Xeon).", "r²SCAN+rVV10 single point in our DFT code, with a search for lower electronic states, 10 runs (144 to 146 atoms): 180 to 733 s each on 16 vCPUs (AMD EPYC, AMD EPYC 9R45, Intel Xeon).", "search for the step's paths with the learned potential PET-MAD and D3(BJ) (146 atoms): 1,348 s on 16 vCPUs (AMD EPYC).", "r²SCAN+rVV10 search for saddles and their ends in our DFT code, with the learned potential PET-MAD choosing the steps (146 atoms): 6,366 s on 16 vCPUs (Intel Xeon).", "r²SCAN+rVV10 relaxation of a molecule in our DFT code, with the learned potential PET-MAD choosing the steps (2 atoms): 21 s on 8 vCPUs (AMD EPYC).", "r²SCAN+rVV10 single point of a molecule in our DFT code, with a search for lower electronic states (2 atoms): 26 s on 8 vCPUs (AMD EPYC).", "rev-vdW-DF2 single point of a molecule in our DFT code, with a search for lower electronic states (2 atoms): 17 s on 8 vCPUs (AMD EPYC).", "RPBE single point of a molecule in our DFT code, with a search for lower electronic states (2 atoms): 7 s on 8 vCPUs (AMD EPYC).", "HSE06-D3(BJ) single point of a molecule in our DFT code, with a search for lower electronic states (2 atoms): 14 s on 8 vCPUs (AMD EPYC).", "rev-vdW-DF2 single point in our DFT code, with a search for lower electronic states, 2 runs (144 to 146 atoms): 74 to 176 s each on 16 vCPUs (AMD EPYC, Intel Xeon).", "RPBE single point in our DFT code, with a search for lower electronic states, 2 runs (144 to 146 atoms): 91 to 391 s each on 16 vCPUs (Intel Xeon).", "HSE06-D3(BJ) single point in our DFT code, with a search for lower electronic states, 2 runs (144 to 146 atoms): 20 to 23 s each on one H100.", "r²SCAN+rVV10 force constants by finite differences in our DFT code, 2 runs (144 to 146 atoms): 824 to 3,948 s each on 16 vCPUs (AMD EPYC, Intel Xeon).", "r²SCAN+rVV10 force constants by finite differences in our DFT code (2 atoms): 29 s on 8 vCPUs (AMD EPYC)."]}